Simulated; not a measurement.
{"formula": "SrCoCmO4", "space_group": "I4mm", "property": "band gap", "method": {"name": "HSE06, without phonons or spin–orbit coupling, but for the values that name the coupling", "program": "dft", "known_error": "We have no test on such magnets, and in our tests on four magnetic dioxides of actinides HSE06 missed the measured gap by 0.3 eV on average."}, "notes": ["Whether the gap is direct is judged in the zone of the magnetic cell, which is twice as large as the crystal's primitive cell and folds its bands.", "If this gap lies between the filled and the empty d levels of Co, HSE06 may overstate it, since in pyrite it sets such levels over 1 eV farther apart than GW does (Zhang and Jiang, 2021, Front. Chem. 9, 747972).", "That is with the moments along c, and is only an estimate, since a magnet's band edges may be other states in the two methods.", "The remaining notes are on the crystal's structure and ground state.", "Nearly all the compounds of Cm from which the hull is built are copies of like elements' compounds, so a missing competing phase is likelier than usual.", "r²SCAN+U can choose the wrong magnetic order, or give one to a crystal that really has none."], "caution": "The crystal's structure or ground state is in some doubt; see the notes after the results.", "structure": {"cell": {"a": 3.769, "c": 12.173}, "sites": [["Sr", "2a", 0, 0, 0], ["Co", "2a", 0, 0, 0.3614], ["Cm", "2a", 0, 0, 0.7194], ["O", "2a", 0, 0, 0.1983], ["O", "2a", 0, 0, 0.5262], ["O", "4b", 0, 0.5, 0.3493]], "relaxed_in": "r²SCAN+U (U = 2.3 eV on Co)", "starting_structure": "a guess, made by putting other elements into another crystal's structure, with its cell estimated from like compounds, by learned potentials and a fit to DFT's volumes"}, "values": {"band_gap_eV": 2.69, "gap_type": "direct", "least_direct_gap_eV": 2.69, "band_gap_with_spin_orbit_eV": 2.32, "sizes_of_the_largest_moments_within_atomic_spheres_μB": {"Cm": 6.44}}, "ground_state": {"method": "r²SCAN+U", "program": "dft", "energy_above_hull_meV_per_atom": 0, "band_gap_eV": 1.5, "band_gap_with_spin_orbit_eV": 1.13, "magnetic_order": "antiferromagnetic"}, "notes_on_the_results": {"notes": ["The gap with spin–orbit coupling is HSE06's, less the 0.37 eV that the coupling takes from the gap in r²SCAN+U on this structure.", "The remaining notes are on the crystal's structure and ground state.", "One compound that might be among its lowest competing phases, Co₃Cm₄O₁₀ (structure by analogy, space group P2_1/c, with 68 atoms in its primitive cell), went uncalculated, so the energy above the hull may be too low."]}, "run_times": {"this_property": ["HSE06 single point with band energies (14 atoms, 36 k-points, bands at 4 k-points, spin-polarised): 5.0 min on 16 vCPUs (Intel Xeon)."]}}